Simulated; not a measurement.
{"formula": "Sr4Fe4O11", "space_group": "Cmmm", "property": "infrared spectrum", "method": {"name": "r²SCAN+U (U = 2.5 eV on Fe), from the harmonic vibrations at Γ and the Born charges, with those charges from Berry phases, and with the electronic permittivity in PBEsol+U (U = 3.5 eV on Fe)", "program": "dft", "known_error": "In our tests of r²SCAN on 200 measured infrared and Raman lines of 41 crystals, half of the frequencies were within 1.6% and nine in ten within 7%, soft ones worst, but no intensity was compared with a measurement; none of those tests was on a magnet."}, "notes": ["By symmetry, the optical modes are 6Ag + 6B1g + 4B2g + 5B3g, seen in Raman spectra alone; 9B1u + 10B2u + 10B3u, seen in infrared spectra alone; and 4Au, seen in neither.", "Only a few kinds of bond are examined in naming a mode's motion, so it may also stretch others.", "The lines are at their harmonic, transverse frequencies. Stability away from Γ wasn't calculated. Intensities are areas, averaged over directions and for a mole of the formula as it's written. A relative one has the largest as 100, and is null where symmetry forbids the line. Brackets give the direction of the field that is absorbed. Only the main shares of the kinetic energy are given.", "The remaining notes are on the crystal's structure and ground state.", "In our tests on oxides, the gap in r²SCAN with a U missed measured ones by 0.5 eV on average, and was about as often too wide as too narrow.", "r²SCAN+U can choose the wrong magnetic order, or give one to a crystal that really has none."], "caution": "Some of these results are doubtful; see the notes after them.", "values": {"infrared_active_lines": 29, "strongest_line_cm-1": 240, "its_intensity_km_per_mol": 4067, "total_intensity_km_per_mol": 21858, "highest_polar_longitudinal_frequency_cm-1": 701, "lines": [{"frequency_cm-1": 78, "symmetry": "B3u (∥ a)", "relative_intensity": 2, "raman_active": false, "kinetic_energy": "Sr 91%"}, {"frequency_cm-1": 104, "symmetry": "B2u (∥ b)", "relative_intensity": 3, "raman_active": false, "kinetic_energy": "Sr 84%"}, {"frequency_cm-1": 109, "symmetry": "B1u (∥ c)", "relative_intensity": 0, "raman_active": false, "kinetic_energy": "Sr 84%"}, {"frequency_cm-1": 115, "symmetry": "B3g", "relative_intensity": null, "raman_active": true, "kinetic_energy": "Sr 57%, O 43%"}, {"frequency_cm-1": 121, "symmetry": "B3u (∥ a)", "relative_intensity": 4, "raman_active": false, "kinetic_energy": "Sr 83%"}, {"frequency_cm-1": 127, "symmetry": "B1u (∥ c)", "relative_intensity": 14, "raman_active": false, "kinetic_energy": "Sr 81%"}, {"frequency_cm-1": 131, "symmetry": "B2u (∥ b)", "relative_intensity": 0, "raman_active": false, "kinetic_energy": "Sr 80%"}, {"frequency_cm-1": 134, "symmetry": "Ag", "relative_intensity": null, "raman_active": true, "kinetic_energy": "Sr 95%"}, {"frequency_cm-1": 135, "symmetry": "B1g", "relative_intensity": null, "raman_active": true, "kinetic_energy": "Sr 92%"}, {"frequency_cm-1": 145, "symmetry": "B3g", "relative_intensity": null, "raman_active": true, "kinetic_energy": "O 61%, Sr 39%"}, {"frequency_cm-1": 165, "symmetry": "B3u (∥ a)", "relative_intensity": 11, "raman_active": false, "kinetic_energy": "Sr 56%, Fe 28%, O 16%"}, {"frequency_cm-1": 172, "symmetry": "B1u (∥ c)", "relative_intensity": 7, "raman_active": false, "kinetic_energy": "Sr 58%, Fe 24%, O 18%"}, {"frequency_cm-1": 174, "symmetry": "B2g", "relative_intensity": null, "raman_active": true, "kinetic_energy": "O 71%, Fe 29%"}, {"frequency_cm-1": 174, "symmetry": "Au", "relative_intensity": null, "raman_active": false, "kinetic_energy": "O 87%"}, {"frequency_cm-1": 180, "symmetry": "B2u (∥ b)", "relative_intensity": 5, "raman_active": false, "kinetic_energy": "Sr 53%, Fe 33%"}, {"frequency_cm-1": 181, "symmetry": "B1u (∥ c)", "relative_intensity": 0, "raman_active": false, "kinetic_energy": "O 87%"}, {"frequency_cm-1": 184, "symmetry": "B3g", "relative_intensity": null, "raman_active": true, "kinetic_energy": "O 97%"}, {"frequency_cm-1": 215, "symmetry": "Au", "relative_intensity": null, "raman_active": false, "kinetic_energy": "Fe 69%, O 31%"}, {"frequency_cm-1": 217, "symmetry": "B3u (∥ a)", "relative_intensity": 6, "raman_active": false, "kinetic_energy": "Fe 91%"}, {"frequency_cm-1": 220, "symmetry": "B2u (∥ b)", "relative_intensity": 1, "raman_active": false, "kinetic_energy": "O 77%"}, {"frequency_cm-1": 227, "symmetry": "Ag", "relative_intensity": null, "raman_active": true, "kinetic_energy": "O 76%, Fe 21%"}, {"frequency_cm-1": 238, "symmetry": "B1u (∥ c)", "relative_intensity": 100, "raman_active": false, "kinetic_energy": "Fe 49%, O 38%", "motion": "stretches Fe–O"}, {"frequency_cm-1": 240, "symmetry": "B2u (∥ b)", "relative_intensity": 100, "raman_active": false, "kinetic_energy": "O 47%, Fe 44%", "motion": "stretches Fe–O"}, {"frequency_cm-1": 246, "symmetry": "Au", "relative_intensity": null, "raman_active": false, "kinetic_energy": "O 83%, Fe 17%"}, {"frequency_cm-1": 250, "symmetry": "B1g", "relative_intensity": null, "raman_active": true, "kinetic_energy": "O 57%, Fe 41%"}, {"frequency_cm-1": 261, "symmetry": "B1u (∥ c)", "relative_intensity": 1, "raman_active": false, "kinetic_energy": "O 84%"}, {"frequency_cm-1": 265, "symmetry": "B3u (∥ a)", "relative_intensity": 2, "raman_active": false, "kinetic_energy": "Fe 75%, Sr 22%"}, {"frequency_cm-1": 272, "symmetry": "B2g", "relative_intensity": null, "raman_active": true, "kinetic_energy": "O 92%"}, {"frequency_cm-1": 274, "symmetry": "B1g", "relative_intensity": null, "raman_active": true, "kinetic_energy": "O 87%"}, {"frequency_cm-1": 303, "symmetry": "B2u (∥ b)", "relative_intensity": 23, "raman_active": false, "kinetic_energy": "O 80%"}, {"frequency_cm-1": 326, "symmetry": "B3u (∥ a)", "relative_intensity": 45, "raman_active": false, "kinetic_energy": "O 56%, Fe 44%"}, {"frequency_cm-1": 338, "symmetry": "Ag", "relative_intensity": null, "raman_active": true, "kinetic_energy": "Fe 60%, O 39%"}, {"frequency_cm-1": 339, "symmetry": "B2u (∥ b)", "relative_intensity": 1, "raman_active": false, "kinetic_energy": "O 52%, Fe 48%"}, {"frequency_cm-1": 343, "symmetry": "B3g", "relative_intensity": null, "raman_active": true, "kinetic_energy": "O 100%"}, {"frequency_cm-1": 345, "symmetry": "B1u (∥ c)", "relative_intensity": 4, "raman_active": false, "kinetic_energy": "O 98%"}, {"frequency_cm-1": 364, "symmetry": "B2g", "relative_intensity": null, "raman_active": true, "kinetic_energy": "O 58%, Fe 42%"}, {"frequency_cm-1": 395, "symmetry": "B1u (∥ c)", "relative_intensity": 3, "raman_active": false, "kinetic_energy": "O 49%, Fe 48%"}, {"frequency_cm-1": 398, "symmetry": "B2u (∥ b)", "relative_intensity": 4, "raman_active": false, "kinetic_energy": "Fe 50%, O 47%"}, {"frequency_cm-1": 413, "symmetry": "B1g", "relative_intensity": null, "raman_active": true, "kinetic_energy": "O 76%, Fe 23%"}, {"frequency_cm-1": 417, "symmetry": "B3u (∥ a)", "relative_intensity": 0, "raman_active": false, "kinetic_energy": "O 98%"}, {"frequency_cm-1": 421, "symmetry": "B2u (∥ b)", "relative_intensity": 0, "raman_active": false, "kinetic_energy": "O 60%, Fe 38%"}, {"frequency_cm-1": 432, "symmetry": "B3g", "relative_intensity": null, "raman_active": true, "kinetic_energy": "O 100%", "motion": "stretches Fe–O"}, {"frequency_cm-1": 434, "symmetry": "Ag", "relative_intensity": null, "raman_active": true, "kinetic_energy": "O 85%"}, {"frequency_cm-1": 469, "symmetry": "B1g", "relative_intensity": null, "raman_active": true, "kinetic_energy": "O 88%", "motion": "stretches Fe–O"}, {"frequency_cm-1": 476, "symmetry": "Ag", "relative_intensity": null, "raman_active": true, "kinetic_energy": "O 99%"}, {"frequency_cm-1": 480, "symmetry": "Au", "relative_intensity": null, "raman_active": false, "kinetic_energy": "O 99%", "motion": "stretches Fe–O"}, {"frequency_cm-1": 518, "symmetry": "B2g", "relative_intensity": null, "raman_active": true, "kinetic_energy": "O 79%, Fe 21%", "motion": "stretches Fe–O"}, {"frequency_cm-1": 548, "symmetry": "B3u (∥ a)", "relative_intensity": 15, "raman_active": false, "kinetic_energy": "O 95%", "motion": "stretches Fe–O"}, {"frequency_cm-1": 557, "symmetry": "B3u (∥ a)", "relative_intensity": 41, "raman_active": false, "kinetic_energy": "O 96%", "motion": "stretches Fe–O"}, {"frequency_cm-1": 575, "symmetry": "B1u (∥ c)", "relative_intensity": 73, "raman_active": false, "kinetic_energy": "O 81%, Fe 18%", "motion": "stretches Fe–O"}, {"frequency_cm-1": 586, "symmetry": "B2u (∥ b)", "relative_intensity": 67, "raman_active": false, "kinetic_energy": "O 83%, Fe 16%", "motion": "stretches Fe–O"}, {"frequency_cm-1": 610, "symmetry": "Ag", "relative_intensity": null, "raman_active": true, "kinetic_energy": "O 100%", "motion": "stretches Fe–O"}, {"frequency_cm-1": 693, "symmetry": "B3u (∥ a)", "relative_intensity": 4, "raman_active": false, "kinetic_energy": "O 96%", "motion": "stretches Fe–O"}, {"frequency_cm-1": 693, "symmetry": "B1g", "relative_intensity": null, "raman_active": true, "kinetic_energy": "O 91%", "motion": "stretches Fe–O"}]}, "structure": {"cell": {"a": 7.689, "b": 10.996, "c": 5.48}, "sites": [["Sr", "2a", 0, 0, 0], ["Sr", "2b", 0.5, 0, 0], ["Sr", "4j", 0, 0.2589, 0.5], ["Fe", "4e", 0.25, 0.25, 0], ["Fe", "4h", 0.2529, 0, 0.5], ["O", "2c", 0.5, 0, 0.5], ["O", "4i", 0, 0.271, 0], ["O", "16r", 0.2237, 0.1195, 0.2628]], "relaxed_in": "r²SCAN+U (U = 2.5 eV on Fe)", "starting_structure": "a measured one from the Crystallography Open Database"}, "ground_state": {"method": "r²SCAN+U", "program": "dft", "energy_above_hull_meV_per_atom": 0, "magnetic_order": "antiferromagnetic"}, "notes_on_the_results": {"notes": ["HSE06 gave no electronic permittivity. The response to a field didn't converge with the k-points of our usual mesh, and no finer one was run. So PBEsol stood in for HSE06, with a U of 3.5 eV on Fe. In our tests PBEsol+U's value was 8 to 34% above HSE06's in seven magnets, and 81% in one with a narrow gap, so it doesn't compare well with another crystal's in HSE06.", "The second strongest line, at 238 cm⁻¹, is 100% as strong as the strongest, so a small error could make them change places.", "The Born charges, as means over directions and each element's atoms, are 2.51 for Sr, 4.46 for Fe and −2.53 for O. A line's dipole needn't follow from the mean Born charges, since their principal values run from 1.65 to 3.16 for Sr, from 1.61 to 5.36 for Fe and from −4.48 to −1.22 for O."]}, "run_times": {"this_property": ["r²SCAN+U finite-difference Γ-point phonons with their ground state (38 atoms, 48 k-points, spin-polarised): 46 min on 16 vCPUs (AMD EPYC).", "r²SCAN+U single point with Berry-phase polarisation, 24 runs (38 atoms, 140 k-points, spin-polarised): 4.7 to 14 min each on 16 vCPUs, summing to 3.3 h.", "HSE06 single point (38 atoms, 16 k-points, spin-polarised): 11 min on 16 vCPUs (AMD EPYC).", "HSE06 DFPT permittivity and Born charges with their ground state (38 atoms, 16 k-points, spin-polarised): 44 min on 32 vCPUs (AMD EPYC).", "PBEsol+U single point, 2 runs (38 atoms, 24 k-points, spin-polarised): 21 to 27 s each on 4 vCPUs (AMD EPYC).", "PBEsol+U single point (38 atoms, 96 k-points, spin-polarised): 17 s on 16 vCPUs (AMD EPYC).", "PBEsol+U search for the lowest filling of the orbitals (38 atoms, 8 k-points, spin-polarised, light settings): 51 s on 4 vCPUs (AMD EPYC).", "PBEsol+U single point with band energies, 3 runs (38 atoms, 96 k-points, spin-polarised): from 21 s (bands at 8 k-points) to 59 s (bands at 80 k-points) on 16 vCPUs (AMD EPYC), summing to 1.9 min.", "PBEsol+U DFPT permittivity and Born charges with their ground state (38 atoms, 96 k-points, 480-point k-mesh for the field's response in a reduced basis, spin-polarised): 27 min on 32 vCPUs (Intel Xeon).", "Together these used 107 vCPU-hours."]}}